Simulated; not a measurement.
{"material": "Fm-3m ThGe(100) on C2/m NbAs₂(10-1)", "family": "joints between two conductors", "design": {"substrate": "NbAs2", "film": "ThGe", "fit": 1}, "method": "One abrupt interface between two stoichiometric slabs in vacuum, at 0 K, with the film strained to the substrate. Indices are on the axes of each space group's standard setting. Each crystal was relaxed beforehand in r²SCAN+rVV10 in VASP. The learned potential PET-MAD ranked its faces and endings, and with D3 chose the arrangement, and but for magnetic metals and some other magnets set the film's thinning and inner displacements and each slab's far face, which DFT holds as they are. r²SCAN+rVV10 in our DFT code (PAW, 480 eV, dipole correction) relaxed up to 6 Å on each side of the interface, and the same atoms of each slab alone, for up to three pairs of endings. The values are those of the pair with the highest work of separation less the cost of its two cuts, which is the potential's less what the bare slabs gain in DFT.", "check_against_measurements": {"summary": "The works were compared with published values for 30 pairs. The 6 pairs of solid elements, whose values rest on estimated surface energies, were 0.27 J/m² off (root mean square), but the 24 of a metal on a carbide, nitride or boride, mostly measured as liquid drops and then raised by 28% (the median by which the solid metals' calculated surface energies exceed their liquids' measured surface tensions), were 1.3 J/m² too high on average, and their differences hardly beat predicting none (1.15 against 1.26 J/m²). The work functions of 41 faces, nearly all of elements, were 0.31 eV off, and 0.11 eV too low on average. Works between other compounds, and the distance, are unchecked. About a fifth of the library was added after this comparison: most of its magnets, ordered alloys and semimetals, every crystal of over 24 atoms, and those with Pr, Nd or a noble gas.", "properties": {"work of separation": {"bar": "missed, with an error in a change of 1.18 J/m², against a bar of 0.45 and 1.44 for predicting no change", "least_change_taken_as_resolved": "1.45 J/m²"}, "contact potential": {"bar": "missed, with an error in a change of 0.41 eV, against a bar of 0.30 and 0.82 for predicting no change", "least_change_taken_as_resolved": "0.45 eV"}}}, "warnings": ["Nothing tests how far the two crystals would react in time, or whether this interface could be grown. Other faces, endings or oxygen contents can give very different values."], "caution": "Some of these results are doubtful; see the notes after them.", "substrate": {"formula": "NbAs2", "space_group": "C2/m", "lattice_lengths_A": [9.362, 3.405, 7.82], "face": "(10-1)", "cells_in_the_ending": 1, "outer_planes_before_relaxing": "As, As at 0.6 Å, Nb at 1.2 Å, Nb at 1.7 Å", "on_the_relaxed_bare_face": "each element's outermost atom lies at a depth of 0.0 Å for As and 1.2 Å for Nb", "bare_work_function_eV": 5.08}, "film": {"formula": "ThGe", "space_group": "Fm-3m", "lattice_lengths_A": [6.074, 6.074, 6.074], "face": "(100)", "cells_in_the_ending": 1, "outer_planes_before_relaxing": "ThGe, ThGe at 3.0 Å", "on_the_relaxed_bare_face": "each element's outermost atom lies at a depth of 0.0 Å for Ge and 0.1 Å for Th", "note": "The lattice lengths are the unstrained crystal's, and the bare levels the strained film's.", "bare_work_function_eV": 3.89}, "fit": "8 cells of ThGe(100) on 5 of NbAs₂(10-1), with [011] along [101], in 149.1 Å² and 184 atoms; the film is strained by +2.0% and −0.9% in the plane and +0.1% along its normal", "values": {"work_of_separation_J_per_m2": 1.5, "shortest_distance_across_A": 2.4, "contact_potential_eV": -1.19}, "standard_errors": {"contact_potential_eV": 0.09}, "definitions": {"work_of_separation_J_per_m2": "The energy to part the interface into two relaxed slabs, with the film still strained.", "shortest_distance_across_A": "The shortest distance between an atom of the substrate and one of the film.", "contact_potential_eV": "The film's work function less the substrate's, on the bare faces that join.", "standard_errors": "Rough allowances for tied endings, a field in a slab, charge in r²SCAN's bands or a semimetal's gap on the k-mesh. They aren't statistical, and leave out the method's own error."}, "search": ["the learned potential PET-MAD, with D3's dispersion, relaxed 32 placings, and has a work of separation of 1.76 J/m² for this one", "NbAs₂ ends, before relaxing and in one cell of its face, in As, As at 0.6 Å, Nb at 1.2 Å, Nb at 1.7 Å", "ThGe ends, before relaxing and in one cell of its face, in ThGe, ThGe at 3.0 Å"], "other_endings": [], "bonding": "shortest distance across 2.40 Å (Ge–As, the film's atom first); contacts within 1.17 times their covalent radii and 0.7 Å of both atoms' shortest: Ge–As 5.4 per nm² at 2.40–2.77 Å, Th–As 6.0 per nm² at 2.96–3.10 Å, Th–Nb 2.7 per nm² at 3.26–3.75 Å", "structure": {"cell_A": [[0.0, 8.761, 0.0], [-17.023, 0.0, 0.0], [0.0, 0.0, 38.4]], "symbols": "As As Nb Nb As As As As Nb Nb As As As As Nb Nb As As As As Nb Nb As As As As Nb Nb As As As As Nb Nb As As As As Nb Nb As As As As Nb Nb As As As As Nb Nb As As As As Nb Nb As As As As Nb Nb As As As As Nb Nb As As As As Nb Nb As As As As Nb Nb As As As As Nb Nb As As As As Nb Nb As As As As Nb Nb As As As As Nb Nb As As As As Nb Nb As As As As Nb Nb As As Th Ge Th Ge Th Ge Th Ge Th Ge Th Ge Th Ge Th Ge Th Ge Th Ge Th Ge Th Ge Th Ge Th Ge Th Ge Th Ge Th Ge Th Ge Th Ge Th Ge Th Ge Th Ge Th Ge Th Ge Th Ge Th Ge Th Ge Th Ge Th Ge Th Ge Th Ge Th Ge", "substrate_atoms": 120, "positions_from_the_learned_potential_A": [[-13.62, 8.43, 6.85], [-10.21, 3.32, 7.34], [-11.92, 1.44, 8.0], [-11.92, 7.22, 8.52], [-13.62, 5.17, 8.88], [-10.22, 0.16, 9.72], [-11.92, 2.64, 10.38], [-11.92, 6.36, 11.03], [-10.22, 4.38, 11.52], [-13.62, 1.38, 12.1], [-11.92, 8.16, 12.64], [-11.92, 3.12, 13.28], [-13.62, 5.56, 14.0], [-10.21, 0.52, 14.64], [-11.92, 7.31, 15.17], [-11.92, 4.32, 15.76], [-13.62, 2.33, 16.24], [-10.22, 6.02, 16.92], [-11.94, 8.5, 17.54], [-11.92, 3.43, 18.38], [-10.21, 1.46, 18.71], [-13.61, 7.24, 19.3], [-11.93, 5.32, 20.01], [-11.9, 0.28, 20.39], [-10.21, 8.43, 6.85], [-6.81, 3.32, 7.34], [-8.52, 1.44, 8.0], [-8.51, 7.22, 8.52], [-10.21, 5.17, 8.88], [-6.81, 0.16, 9.72], [-8.51, 2.64, 10.38], [-8.51, 6.36, 11.03], [-6.81, 4.38, 11.52], [-10.21, 1.38, 12.1], [-8.51, 8.16, 12.64], [-8.51, 3.12, 13.28], [-10.21, 5.56, 14.0], [-6.81, 0.52, 14.64], [-8.51, 7.31, 15.17], [-8.51, 4.32, 15.77], [-10.21, 2.34, 16.23], [-6.81, 6.01, 16.92], [-8.52, 8.53, 17.54], [-8.52, 3.48, 18.44], [-6.81, 1.49, 18.73], [-10.26, 7.28, 19.24], [-8.54, 5.47, 20.05], [-8.5, 0.26, 20.38], [-6.81, 8.43, 6.85], [-3.4, 3.32, 7.34], [-5.11, 1.44, 8.0], [-5.11, 7.22, 8.52], [-6.81, 5.17, 8.88], [-3.41, 0.16, 9.72], [-5.11, 2.64, 10.38], [-5.11, 6.36, 11.03], [-3.41, 4.38, 11.52], [-6.81, 1.38, 12.1], [-5.11, 8.16, 12.64], [-5.11, 3.12, 13.28], [-6.81, 5.56, 14.0], [-3.4, 0.52, 14.64], [-5.11, 7.31, 15.17], [-5.1, 4.32, 15.77], [-6.81, 2.35, 16.24], [-3.4, 6.02, 16.92], [-5.09, 8.53, 17.54], [-5.1, 3.48, 18.44], [-3.4, 1.46, 18.71], [-6.81, 7.29, 19.22], [-5.08, 5.47, 20.05], [-5.11, 0.27, 20.38], [-3.4, 8.43, 6.85], [-0.0, 3.32, 7.34], [-1.71, 1.44, 8.0], [-1.7, 7.22, 8.52], [-3.4, 5.17, 8.88], [-0.0, 0.16, 9.72], [-1.7, 2.64, 10.38], [-1.7, 6.36, 11.03], [-0.0, 4.38, 11.52], [-3.4, 1.38, 12.1], [-1.7, 8.16, 12.64], [-1.7, 3.12, 13.28], [-3.4, 5.56, 14.0], [-0.0, 0.52, 14.64], [-1.7, 7.31, 15.17], [-1.69, 4.32, 15.76], [-3.4, 2.34, 16.24], [-17.02, 6.04, 16.92], [-1.68, 8.5, 17.54], [-1.7, 3.44, 18.39], [-17.02, 1.45, 18.72], [-3.36, 7.28, 19.24], [-1.68, 5.32, 20.01], [-1.71, 0.28, 20.39], [-17.02, 8.43, 6.85], [-13.62, 3.32, 7.34], [-15.32, 1.44, 8.0], [-15.32, 7.22, 8.52], [-17.02, 5.17, 8.88], [-13.62, 0.16, 9.72], [-15.32, 2.64, 10.38], [-15.32, 6.36, 11.03], [-13.62, 4.38, 11.52], [-17.02, 1.38, 12.1], [-15.32, 8.16, 12.64], [-15.32, 3.12, 13.28], [-17.02, 5.56, 14.0], [-13.62, 0.52, 14.64], [-15.32, 7.31, 15.17], [-15.32, 4.32, 15.78], [-17.01, 2.34, 16.24], [-13.62, 6.04, 16.92], [-15.32, 8.48, 17.56], [-15.32, 3.45, 18.47], [-13.62, 1.44, 18.72], [-17.02, 7.25, 19.3], [-15.32, 5.36, 20.03], [-15.32, 0.27, 20.41], [-4.67, 0.43, 31.38], [-6.8, 7.0, 31.55], [-6.8, 7.0, 28.44], [-4.68, 0.43, 28.45], [-4.68, 0.43, 25.56], [-6.8, 7.0, 25.41], [-6.81, 7.0, 22.44], [-4.65, 0.49, 22.72], [-0.42, 0.43, 31.38], [-2.54, 7.0, 31.55], [-2.54, 7.0, 28.44], [-0.42, 0.43, 28.45], [-0.43, 0.44, 25.49], [-2.55, 7.0, 25.44], [-2.6, 6.97, 22.48], [-0.48, 0.48, 22.55], [-13.18, 0.43, 31.38], [-15.31, 7.0, 31.55], [-15.31, 7.0, 28.44], [-13.19, 0.43, 28.45], [-13.17, 0.43, 25.49], [-15.31, 7.0, 25.47], [-15.32, 7.01, 22.54], [-13.15, 0.48, 22.56], [-8.93, 0.43, 31.38], [-11.05, 7.0, 31.55], [-11.06, 7.0, 28.44], [-8.93, 0.43, 28.45], [-8.92, 0.43, 25.56], [-11.05, 7.0, 25.44], [-11.01, 6.97, 22.47], [-8.96, 0.49, 22.72], [-4.67, 4.81, 31.38], [-6.8, 2.62, 31.55], [-6.8, 2.62, 28.44], [-4.68, 4.81, 28.45], [-4.69, 4.81, 25.46], [-6.8, 2.63, 25.31], [-6.81, 2.49, 22.2], [-4.74, 4.71, 22.39], [-0.42, 4.81, 31.38], [-2.54, 2.62, 31.55], [-2.54, 2.62, 28.44], [-0.42, 4.81, 28.45], [-0.43, 4.81, 25.42], [-2.56, 2.64, 25.28], [-2.49, 2.66, 22.14], [-0.48, 4.85, 22.27], [-13.18, 4.81, 31.38], [-15.31, 2.62, 31.55], [-15.31, 2.62, 28.44], [-13.19, 4.81, 28.45], [-13.17, 4.81, 25.42], [-15.31, 2.64, 25.22], [-15.32, 2.73, 22.05], [-13.14, 4.85, 22.28], [-8.93, 4.81, 31.38], [-11.05, 2.62, 31.55], [-11.06, 2.62, 28.44], [-8.93, 4.81, 28.45], [-8.92, 4.82, 25.46], [-11.05, 2.64, 25.29], [-11.13, 2.66, 22.15], [-8.87, 4.71, 22.39]], "relaxed_positions_A": [[-13.62, 8.43, 6.85], [-10.21, 3.32, 7.34], [-11.92, 1.44, 8.0], [-11.92, 7.22, 8.52], [-13.62, 5.17, 8.88], [-10.22, 0.16, 9.72], [-11.92, 2.64, 10.38], [-11.92, 6.36, 11.03], [-10.22, 4.38, 11.52], [-13.62, 1.38, 12.1], [-11.92, 8.16, 12.64], [-11.92, 3.12, 13.28], [-13.62, 5.56, 14.0], [-10.21, 0.52, 14.64], [-11.92, 7.31, 15.17], [-11.92, 4.32, 15.77], [-13.62, 2.36, 16.25], [-10.22, 6.05, 16.91], [-11.93, 8.57, 17.55], [-11.89, 3.51, 18.43], [-10.2, 1.51, 18.73], [-13.62, 7.32, 19.31], [-11.98, 5.43, 20.05], [-11.87, 0.33, 20.43], [-10.21, 8.43, 6.85], [-6.81, 3.32, 7.34], [-8.52, 1.44, 8.0], [-8.51, 7.22, 8.52], [-10.21, 5.17, 8.88], [-6.81, 0.16, 9.72], [-8.51, 2.64, 10.38], [-8.51, 6.36, 11.03], [-6.81, 4.38, 11.52], [-10.21, 1.38, 12.1], [-8.51, 8.16, 12.64], [-8.51, 3.12, 13.28], [-10.21, 5.56, 14.0], [-6.81, 0.52, 14.64], [-8.51, 7.31, 15.17], [-8.51, 4.32, 15.77], [-10.21, 2.36, 16.25], [-6.81, 6.04, 16.91], [-8.53, 8.57, 17.54], [-8.5, 3.54, 18.47], [-6.81, 1.5, 18.72], [-10.25, 7.33, 19.24], [-8.57, 5.51, 20.1], [-8.48, 0.28, 20.4], [-6.81, 8.43, 6.85], [-3.4, 3.32, 7.34], [-5.11, 1.44, 8.0], [-5.11, 7.22, 8.52], [-6.81, 5.17, 8.88], [-3.41, 0.16, 9.72], [-5.11, 2.64, 10.38], [-5.11, 6.36, 11.03], [-3.41, 4.38, 11.52], [-6.81, 1.38, 12.1], [-5.11, 8.16, 12.64], [-5.11, 3.12, 13.28], [-6.81, 5.56, 14.0], [-3.4, 0.52, 14.64], [-5.11, 7.31, 15.17], [-5.1, 4.32, 15.77], [-6.81, 2.36, 16.25], [-3.4, 6.05, 16.91], [-5.09, 8.57, 17.54], [-5.12, 3.54, 18.47], [-3.42, 1.51, 18.73], [-6.81, 7.31, 19.23], [-5.05, 5.51, 20.1], [-5.14, 0.28, 20.4], [-3.4, 8.43, 6.85], [0.0, 3.32, 7.34], [-1.71, 1.44, 8.0], [-1.7, 7.22, 8.52], [-3.4, 5.17, 8.88], [-0.0, 0.16, 9.72], [-1.7, 2.64, 10.38], [-1.7, 6.36, 11.03], [-0.0, 4.38, 11.52], [-3.4, 1.38, 12.1], [-1.7, 8.16, 12.64], [-1.7, 3.12, 13.28], [-3.4, 5.56, 14.0], [0.0, 0.52, 14.64], [-1.7, 7.31, 15.17], [-1.7, 4.32, 15.77], [-3.41, 2.36, 16.25], [-17.02, 6.08, 16.92], [-1.68, 8.57, 17.55], [-1.73, 3.51, 18.43], [-17.03, 1.52, 18.75], [-3.37, 7.33, 19.24], [-1.64, 5.43, 20.05], [-1.75, 0.33, 20.43], [-17.02, 8.43, 6.85], [-13.62, 3.32, 7.34], [-15.32, 1.44, 8.0], [-15.32, 7.22, 8.52], [-17.02, 5.17, 8.88], [-13.62, 0.16, 9.72], [-15.32, 2.64, 10.38], [-15.32, 6.36, 11.03], [-13.62, 4.38, 11.52], [-17.02, 1.38, 12.1], [-15.32, 8.16, 12.64], [-15.32, 3.12, 13.28], [-17.02, 5.56, 14.0], [-13.62, 0.52, 14.64], [-15.32, 7.31, 15.17], [-15.32, 4.33, 15.76], [-17.02, 2.36, 16.25], [-13.62, 6.08, 16.92], [-15.32, 8.56, 17.57], [-15.32, 3.51, 18.39], [-13.61, 1.52, 18.75], [-17.02, 7.32, 19.31], [-15.32, 5.45, 19.97], [-15.32, 0.35, 20.44], [-4.67, 0.42, 31.44], [-6.8, 6.99, 31.61], [-6.8, 6.99, 28.5], [-4.68, 0.42, 28.51], [-4.68, 0.44, 25.57], [-6.81, 6.98, 25.51], [-6.81, 6.97, 22.47], [-4.67, 0.42, 22.76], [-0.42, 0.42, 31.44], [-2.54, 6.99, 31.61], [-2.55, 6.99, 28.5], [-0.42, 0.42, 28.51], [-0.43, 0.44, 25.52], [-2.57, 6.98, 25.53], [-2.52, 6.95, 22.53], [-0.42, 0.38, 22.61], [-13.19, 0.42, 31.44], [-15.31, 6.99, 31.61], [-15.32, 6.99, 28.5], [-13.19, 0.42, 28.51], [-13.19, 0.44, 25.52], [-15.32, 6.98, 25.52], [-15.32, 6.92, 22.53], [-13.19, 0.38, 22.61], [-8.93, 0.42, 31.44], [-11.06, 6.99, 31.61], [-11.06, 6.99, 28.5], [-8.94, 0.42, 28.51], [-8.93, 0.44, 25.57], [-11.04, 6.98, 25.53], [-11.09, 6.95, 22.53], [-8.94, 0.42, 22.76], [-4.67, 4.8, 31.44], [-6.8, 2.61, 31.61], [-6.8, 2.61, 28.5], [-4.68, 4.8, 28.51], [-4.68, 4.8, 25.49], [-6.81, 2.62, 25.43], [-6.81, 2.5, 22.33], [-4.72, 4.71, 22.46], [-0.42, 4.8, 31.44], [-2.54, 2.61, 31.61], [-2.55, 2.61, 28.5], [-0.42, 4.8, 28.51], [-0.44, 4.8, 25.48], [-2.56, 2.62, 25.44], [-2.49, 2.6, 22.37], [-0.46, 4.73, 22.46], [-13.19, 4.8, 31.44], [-15.31, 2.61, 31.61], [-15.32, 2.61, 28.5], [-13.19, 4.8, 28.51], [-13.18, 4.8, 25.48], [-15.32, 2.62, 25.43], [-15.32, 2.65, 22.38], [-13.15, 4.73, 22.46], [-8.93, 4.8, 31.44], [-11.06, 2.61, 31.61], [-11.06, 2.61, 28.5], [-8.94, 4.8, 28.51], [-8.93, 4.8, 25.49], [-11.05, 2.62, 25.44], [-11.12, 2.6, 22.37], [-8.89, 4.71, 22.46]], "largest_force_eV_per_A": 0.037}, "notes_on_the_results": {"warnings": ["NbAs₂ has few states at its Fermi level, which its faces, strain or doping can therefore move, and it's calculated without spin–orbit coupling. On this k-mesh its slab shows a gap of 0.19 eV, within which that level is unsure, and the standard errors allow half of it."]}, "run_times": ["structure search with the learned potential PET-MAD and D3 (184 atoms): 248 s on 16 vCPUs (AMD EPYC).", "r²SCAN+rVV10 relaxation of a slab in our DFT code, 3 runs (64 to 184 atoms): 158 to 1,272 s each on 16 vCPUs (AMD EPYC).", "r²SCAN+rVV10 single point of a slab in our DFT code (184 atoms): 447 s on 60 vCPUs (Intel Xeon).", "r²SCAN+rVV10 single point of a slab in our DFT code, 2 runs (64 to 120 atoms): 112 to 121 s each on 16 vCPUs (AMD EPYC)."]}